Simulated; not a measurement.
{"formula": "Fr3WF8", "space_group": "I-42m", "property": "refractive index and optical absorption", "method": {"name": "r²SCAN+U by independent particles, moved to HSE06's gap, without excitons, local fields, phonons or spin–orbit coupling", "program": "dft", "known_error": "We have no test on magnets, and in our tests on 54 other crystals with direct gaps over 1.2 eV, it missed the refractive index measured below the gap by 3% on average."}, "notes": ["In a magnet one shift for all transitions is crude, and those within an ion's own shell, which colour many such crystals, are missing. If p, d or f levels of W form a band edge, spin–orbit coupling mixes them, which can brighten a weak or forbidden transition, though not one that parity forbids.", "Spin–orbit coupling, which is left out, may change the gap and this spectrum.", "The onsets share the error of HSE06's gap. In our one test on a magnet of a 4d or 5d metal HSE06's gap was about 2 eV wider than the measured one, and in 44 magnetic insulators of 3d metals it missed by 0.7 eV on average.", "Coordinates of k are in the reciprocal axes of the conventional cell.", "The remaining notes are on the crystal's structure and ground state.", "Nearly all the compounds of Fr from which the hull is built are copies of like elements' compounds, so a missing competing phase is likelier than usual.", "The gap in r²SCAN+U may be too narrow, but a U on Mo or W can also open a gap in a crystal that is really a metal.", "The magnetic orders were compared without spin–orbit coupling, which is strong on W, and can change which is lowest.", "r²SCAN+U can choose the wrong magnetic order, or give one to a crystal that really has none.", "A U can give moments to a compound with one d electron that really has none, as it does the metal SrVO₃, and VO₂, whose ions really pair."], "caution": "The crystal's structure or ground state is in some doubt; see the notes after the results.", "structure": {"cell": {"a": 7.27, "c": 9.213}, "sites": [["Fr", "2a", 0, 0, 0], ["Fr", "4d", 0, 0.5, 0.25], ["W", "2b", 0, 0, 0.5], ["F", "8i", 0.1139, 0.1139, 0.3246], ["F", "8i", 0.1884, 0.1884, 0.5654]], "relaxed_in": "r²SCAN+U (U = 3 eV on W)", "starting_structure": "a guess, made by putting other elements into another crystal's structure, with its cell estimated from like compounds, by learned potentials and a fit to DFT's volumes"}, "values": {"refractive_index_at_long_wavelengths": 1.64, "electronic_permittivity": 2.68, "refractive_index_at_589_nm": 1.66, "refractive_index_at_589_nm_by_polarisation": {"across c": 1.65, "along c": 1.67}, "birefringence_at_long_wavelengths": 0.016, "birefringence_at_589_nm": 0.017, "abbe_number": 56, "onset_of_direct_absorption_at_1_per_μm_eV": 6.55, "onset_above_band_gap_eV": 3.22, "onset_of_direct_absorption_at_10_per_μm_eV": 7.16, "direct_absorption_at_589_nm_per_μm": 0, "efficiency_of_an_ideal_solar_cell_0.5_μm_thick_by_direct_absorption_percent": 0.0}, "ground_state": {"method": "r²SCAN+U", "program": "dft", "energy_above_hull_meV_per_atom": 0, "magnetic_order": "ferromagnetic", "kind_of_order_is_decided_in_this_method": false}, "notes_on_the_results": {"notes": ["Every transition is moved down by 0.03 eV, which makes the least direct gap 3.64 eV, as in HSE06. The band gap in HSE06 is 3.32 eV, and without a phonon or the flip of a spin nothing is absorbed between the two.", "The transition across r²SCAN+U's least direct gap, at the zone-boundary point k = (0, 0, 1), is forbidden or nearly so: its Kane energy 2|p|²/m is under 0.01 eV. No transition at that point up to 3.0 eV higher has a mean Kane energy of 1 eV.", "Direct absorption that is under 1 per μm, but can still matter in a thick piece, begins at the least direct gap of 3.64 eV.", "The polarisations' onsets lie close together: their spread, from where one reaches 1 per μm to where all do, is 0.03 eV.", "Up to 11 eV, the mean ε₂, smoothed by 0.1 eV, has 5 peaks, of which the lowest in energy and the most prominent are 1.5 at 7.9 eV, 2.8 at 8.5 eV, 2.7 at 9.2 eV and 3.2 at 10.3 eV.", "The remaining notes are on the crystal's structure and ground state.", "The magnetic order is undecided, since the lowest states are too close to rank with confidence.", "The gap depends on the order: in r²SCAN+U and on the same k-points, another state, with opposed spins and no net moment, has a gap that is 0.12 eV wider."]}, "run_times": {"this_property": ["HSE06 single point with band energies, 2 runs (12 atoms, 3×3×3 k-mesh, bands at 4 k-points, spin-polarised): 24 to 30 s each on 32 vCPUs (Intel Xeon).", "PBEsol+U single point, 2 runs (12 atoms, 16 k-points, spin-polarised): 18 to 20 s each on 4 vCPUs (Intel Xeon).", "PBEsol+U search for the lowest filling of the orbitals (12 atoms, 16 k-points, spin-polarised, light settings): 16 s on 4 vCPUs (Intel Xeon).", "r²SCAN+U single point with independent-particle optics, 2 runs (12 atoms, 192 k-points, spin-polarised): 2.7 min (1 k-point for the optics, 30 empty bands) and 48 min (52 empty bands, k·p interpolation between the k-points) on 4 vCPUs (Intel Xeon).", "Together these used 3.9 vCPU-hours."]}}